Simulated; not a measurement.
{"formula": "Zr5InPb3", "space_group": "P6_3/mcm", "property": "phonon spectrum", "method": {"name": "harmonic phonons by finite displacements in r²SCAN", "program": "The DFT code for the forces and phonopy 4.13 for the interpolation, with our own scripts for the force constants and sums", "known_error": "In our tests on crystals that r²SCAN makes metals without moments, the entropy at 298 K was typically 2% from the measured one and at worst 13% too low (13 crystals), the highest optical frequency at Γ, without any longitudinal shift, typically 4% and at worst 14% (14), and the zone's boundary wasn't tested."}, "notes": ["The force constants are from frozen waves at 4 distinct wavevectors, on a superlattice that is at least 12 Å across.", "The electrons are smeared by 0.15 eV, which weakens any anomaly that comes from the Fermi surface.", "The sums over the modes are given whether or not the crystal survives to each temperature, and leave out anharmonicity, thermal expansion and the electrons' part.", "The k-points can move a metal's low modes far: in our tests a denser mesh raised one by half in one metal, and made a large imaginary one real in another.", "An instability that the Fermi surface causes between the calculated wavevectors could be missed, as could a weak one to a uniform strain.", "The Debye temperature is that of a Debye spectrum with the same mean frequency, and can lie far from the usual one, which rests on the sound waves.", "The dispersion's lines are in the reciprocal axes of the conventional cell, and run from Γ up to the wave that doubles the primitive cell. A point with * is interpolated, which is least sure for the lowest branches, and can make a real mode imaginary.", "The vibrations are calculated without spin–orbit coupling, which can shift them with such heavy atoms."], "values": {"has_imaginary_modes": false, "highest_frequency_cm-1": 230, "optical_frequencies_at_gamma_cm-1": [53, 53, 68, 68, 71, 71, 73, 74, 77, 77, 81, 82, 94, 94, 98, 104, 104, 109, 112, 112, 121, 127, 135, 142, 142, 148, 149, 149, 150, 150, 151, 151, 152, 154, 155, 155, 157, 157, 165, 165, 171, 176, 176, 185, 185, 195, 217, 218, 218, 218, 230], "frequencies_at_zone_boundary_cm-1": {"M": [44, 47, 48, 49, 56, 56, 57, 61, 63, 64, 66, 74, 74, 85, 87, 92, 93, 102, 109, 110, 111, 113, 113, 122, 122, 123, 135, 136, 139, 143, 146, 147, 149, 149, 150, 152, 154, 154, 154, 158, 159, 160, 161, 172, 179, 179, 183, 187, 191, 216, 220, 220, 222, 226], "L": [52, 52, 59, 59, 66, 66, 72, 72, 79, 79, 84, 84, 87, 87, 91, 91, 92, 92, 105, 105, 107, 107, 119, 119, 138, 138, 141, 141, 144, 144, 149, 149, 150, 150, 151, 151, 155, 155, 157, 157, 161, 161, 161, 161, 166, 166, 169, 169, 208, 208, 210, 210, 211, 211], "A": [59, 59, 59, 59, 74, 74, 78, 78, 78, 78, 83, 83, 87, 87, 92, 92, 92, 92, 97, 97, 97, 97, 113, 113, 144, 144, 144, 144, 145, 145, 148, 148, 148, 148, 155, 155, 158, 158, 158, 158, 161, 161, 165, 165, 165, 165, 172, 172, 208, 208, 208, 208, 213, 213]}, "dispersion_cm-1": {"(ζ, 0, 0)": {"ζ = 0": [0, 0, 0, 53, 53, 68, 68, 71, 71, 73, 74, 77, 77, 81, 82, 94, 94, 98, 104, 104, 109, 112, 112, 121, 127, 135, 142, 142, 148, 149, 149, 150, 150, 151, 151, 152, 154, 155, 155, 157, 157, 165, 165, 171, 176, 176, 185, 185, 195, 217, 218, 218, 218, 230], "ζ = 1/4*": [25, 26, 46, 51, 55, 56, 61, 65, 65, 70, 71, 76, 77, 79, 86, 91, 97, 102, 105, 109, 111, 113, 114, 121, 124, 125, 136, 142, 144, 146, 148, 148, 149, 151, 151, 153, 153, 154, 155, 158, 159, 162, 163, 172, 178, 178, 185, 188, 190, 216, 218, 219, 221, 228], "ζ = 1/2": [44, 47, 48, 49, 56, 56, 57, 61, 63, 64, 66, 74, 74, 85, 87, 92, 93, 102, 109, 110, 111, 113, 113, 122, 122, 123, 135, 136, 139, 143, 146, 147, 149, 149, 150, 152, 154, 154, 154, 158, 159, 160, 161, 172, 179, 179, 183, 187, 191, 216, 220, 220, 222, 226]}, "(ζ, ζ, 0)": {"ζ = 0": [0, 0, 0, 53, 53, 68, 68, 71, 71, 73, 74, 77, 77, 81, 82, 94, 94, 98, 104, 104, 109, 112, 112, 121, 127, 135, 142, 142, 148, 149, 149, 150, 150, 151, 151, 152, 154, 155, 155, 157, 157, 165, 165, 171, 176, 176, 185, 185, 195, 217, 218, 218, 218, 230], "ζ = 1/3*": [43, 47, 47, 49, 49, 55, 62, 63, 63, 69, 69, 77, 79, 79, 80, 96, 96, 97, 109, 109, 109, 112, 112, 123, 123, 124, 136, 136, 138, 145, 146, 148, 148, 149, 149, 149, 149, 156, 157, 157, 158, 158, 162, 172, 179, 179, 184, 188, 188, 217, 217, 222, 222, 225], "ζ = 1/2": [44, 47, 48, 49, 56, 56, 57, 61, 63, 64, 66, 74, 74, 85, 87, 92, 93, 102, 109, 110, 111, 113, 113, 122, 122, 123, 135, 136, 139, 143, 146, 147, 149, 149, 150, 152, 154, 154, 154, 158, 159, 160, 161, 172, 179, 179, 183, 187, 191, 216, 220, 220, 222, 226]}, "(0, 0, ζ)": {"ζ = 0": [0, 0, 0, 53, 53, 68, 68, 71, 71, 73, 74, 77, 77, 81, 82, 94, 94, 98, 104, 104, 109, 112, 112, 121, 127, 135, 142, 142, 148, 149, 149, 150, 150, 151, 151, 152, 154, 155, 155, 157, 157, 165, 165, 171, 176, 176, 185, 185, 195, 217, 218, 218, 218, 230], "ζ = 1/4*": [34, 34, 59, 67, 67, 67, 67, 71, 71, 73, 75, 78, 81, 87, 87, 93, 93, 94, 102, 102, 104, 104, 106, 128, 131, 131, 145, 145, 145, 145, 148, 148, 148, 153, 154, 154, 156, 156, 158, 158, 158, 163, 163, 167, 170, 170, 195, 195, 199, 200, 202, 216, 216, 225], "ζ = 1/2": [59, 59, 59, 59, 74, 74, 78, 78, 78, 78, 83, 83, 87, 87, 92, 92, 92, 92, 97, 97, 97, 97, 113, 113, 144, 144, 144, 144, 145, 145, 148, 148, 148, 148, 155, 155, 158, 158, 158, 158, 161, 161, 165, 165, 165, 165, 172, 172, 208, 208, 208, 208, 213, 213]}}, "density_of_states": {"bin_width_cm-1": 20, "percent_of_modes": [0, 1, 8, 13, 12, 9, 7, 26, 10, 5, 8, 2]}, "mean_frequency_cm-1": 128, "mean_frequency_by_element_cm-1": {"Zr": 146, "In": 141, "Pb": 94}, "debye_temperature_of_the_mean_frequency_K": 246, "widest_gap_cm-1": 0, "zero_point_energy_meV_per_atom": 23.9, "vibrational_free_energy_meV_per_atom": {"50 K": 23, "100 K": 18, "200 K": -6, "298 K": -42, "600 K": -195, "1000 K": -458}, "vibrational_entropy_J_per_K_mol_atoms": {"50 K": 5.2, "100 K": 15.3, "200 K": 30.0, "298 K": 39.5, "600 K": 56.6, "1000 K": 69.2}, "isochoric_heat_capacity_J_per_K_mol_atoms": {"50 K": 10.1, "100 K": 18.6, "200 K": 23.1, "298 K": 24.1, "600 K": 24.7, "1000 K": 24.9}, "isochoric_specific_heat_at_298_K_J_per_g_K": 0.182, "mean_on_site_force_constant_N_per_m": {"Zr": 125, "In": 154, "Pb": 125}, "rms_displacement_along_one_axis_at_298_K_Å": {"Zr": 0.08, "In": 0.076, "Pb": 0.078}, "rms_displacement_along_one_axis_at_0_K_Å": {"Zr": 0.038, "In": 0.035, "Pb": 0.032}, "rms_displacement_by_axis_at_298_K_Å": {"Zr": {"c": 0.079, "perpendicular to c": 0.08}, "In": {"c": 0.07, "perpendicular to c": 0.079}, "Pb": {"c": 0.081, "perpendicular to c": 0.077}}}, "structure": {"cell": {"a": 8.907, "c": 6.01}, "sites": [["Zr", "4d", "1/3", "2/3", 0], ["Zr", "6g", 0.2789, 0, 0.25], ["In", "2b", 0, 0, 0], ["Pb", "6g", 0.6168, 0, 0.25]], "relaxed_in": "r²SCAN", "starting_structure": "a calculated one from the Materials Project"}, "ground_state": {"method": "r²SCAN", "program": "dft", "energy_above_hull_meV_per_atom": 0, "magnetic_order": "none"}, "notes_on_the_results": {"notes": ["The zone's boundary is listed only where a wave doubles the cell. The softest mode there has 58% of its kinetic energy on Pb and 32% on Zr, and moves the atoms mostly along c.", "The spectrum has no gap wider than 6 cm⁻¹."]}, "run_times": {"this_property": ["r²SCAN single point, 30 runs: from 20 s (18 atoms, 288 k-points) to 6.7 min (36 atoms, 144 k-points) on 16 vCPUs, summing to 85 min.", "phonopy, phonon spectrum and thermal properties from given force constants (18 atoms): 2 s on 4 vCPUs (AMD EPYC).", "phonopy, phonon density of states from given force constants (18 atoms): 2 s on 4 vCPUs (AMD EPYC).", "phonopy, phonon dispersion from given force constants (18 atoms): 2 s on 4 vCPUs (AMD EPYC).", "Together these used 23 vCPU-hours."]}}